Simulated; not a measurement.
{"series": "A film of a tetragonal (P4mm) perovskite-type crystal (001), 17 cation planes thick, ending in BO₂, at the polar bulk's lattice, on SrO-ended SrRuO₃(001) and under Pt(001)", "what_changes": "the film", "about": "These values are gathered from the members' own records, and the series may have further members that aren't given here. A pair of members is compared in the methods that have both. The methods disagree on it if two put it in opposite orders, each by more than any stated margin, and it's otherwise too close to tell if one is within that margin. Signs are counted likewise. A percentage is null where the mean size is within the margin. Agreement between methods doesn't show that they're right.", "quantities": [{"quantity": "the electron barrier at the top electrode, with the polarisation pointing away from it, with HSE06's band edges, in eV", "methods_and_checks": ["Each is a shorted, periodic stack at 0 K, relaxed in r²SCAN+rVV10 in VASP from one domain, with interfaces that the learned potential PET-MAD proposed. The other methods are single points on that structure. The electrodes are strained onto the film, by amounts and in cells that can differ between members. An alloy is one ordered arrangement. A stack with an electrode of pure Fe, Co or Ni has collinear spin, and any other has no spin, even if it's magnetic. A barrier is the distance from the Fermi level to the film's band edge, extrapolated to its outermost cations along the straight line of the electrostatic potential at its middle's atoms, whose slope is the field. In a polar (001) fluorite that line is fitted with a tail from each face, which falls to 31% a plane, so its field is the one that the middle would have without the faces' distortions. The values with HSE06's edges are r²SCAN+rVV10's, moved by HSE06's shift of the edge in the film's bulk, so for one bulk their changes are r²SCAN+rVV10's own. These ideal interfaces miss our marks against measured ones, which are rough, oxidised and full of defects. Our 52 barriers with HSE06's edges are a mean of 0.6 eV (28%) off, counting three that we couldn't calculate as wholly wrong, and their changes between electrodes 0.47 eV (94%), with 71% of signs right. In GaN the Fermi level always came out too near the valence band, by up to 1.2 eV. In our own tests, HSE06 in the whole stack differed from its edges alone by a mean of 0.15 eV, and by up to 0.7 (25%). An electrode twice as thick moved two stacks' barriers by up to 0.07 eV (3%), and Quantum ESPRESSO matched VASP's PBEsol barriers to a mean of 0.01 eV (under 1%). Faces of nearly the same energy can have very different barriers, and the search can miss a lower one. Between HfO₂, Hf₀.₅Zr₀.₅O₂ and ZrO₂ on one electrode, beyond the usual shift between those films, 30% of the barriers differed by over 0.25 eV (14% of their mean), and the worst by 2.5 eV, which can reverse the change on switching. So such a difference may come from the face that was found, and not from the film or electrode."], "members": [{"member": "BaTiO₃", "note": "Its cell has 16 Å², with an electrode strained by up to 1%. Polarised upwards: Its polarisation reversed. It has doubts on spin and carriers that may spill into the film in r²SCAN+rVV10.", "HSE06's edges on r²SCAN+rVV10's line-up": 0.77}, {"member": "PbTiO₃", "note": "Its cell has 15 Å², with an electrode strained by up to 1%. Polarised upwards: Its polarisation reversed. The film is reconstructed at both faces, which can move a barrier by several tenths of an eV. It has doubts on the k-mesh. ", "HSE06's edges on r²SCAN+rVV10's line-up": 1.19}]}, {"quantity": "the electron barrier at the top electrode, with the polarisation pointing away from it, in eV", "methods_and_checks": ["Each is a shorted, periodic stack at 0 K, relaxed in r²SCAN+rVV10 in VASP from one domain, with interfaces that the learned potential PET-MAD proposed. The other methods are single points on that structure. The electrodes are strained onto the film, by amounts and in cells that can differ between members. An alloy is one ordered arrangement. A stack with an electrode of pure Fe, Co or Ni has collinear spin, and any other has no spin, even if it's magnetic. A barrier is the distance from the Fermi level to the film's band edge, extrapolated to its outermost cations along the straight line of the electrostatic potential at its middle's atoms, whose slope is the field. In a polar (001) fluorite that line is fitted with a tail from each face, which falls to 31% a plane, so its field is the one that the middle would have without the faces' distortions. These ideal interfaces miss our marks against measured ones, which are rough, oxidised and full of defects. Our 52 barriers with HSE06's edges are a mean of 0.6 eV (28%) off, counting three that we couldn't calculate as wholly wrong, and their changes between electrodes 0.47 eV (94%), with 71% of signs right. In GaN the Fermi level always came out too near the valence band, by up to 1.2 eV. In our own tests, HSE06 in the whole stack differed from its edges alone by a mean of 0.15 eV, and by up to 0.7 (25%). An electrode twice as thick moved two stacks' barriers by up to 0.07 eV (3%), and Quantum ESPRESSO matched VASP's PBEsol barriers to a mean of 0.01 eV (under 1%). Faces of nearly the same energy can have very different barriers, and the search can miss a lower one. Between HfO₂, Hf₀.₅Zr₀.₅O₂ and ZrO₂ on one electrode, beyond the usual shift between those films, 30% of the barriers differed by over 0.25 eV (14% of their mean), and the worst by 2.5 eV, which can reverse the change on switching. So such a difference may come from the face that was found, and not from the film or electrode."], "members": [{"member": "BaTiO₃", "note": "Its cell has 16 Å², with an electrode strained by up to 1%. Polarised upwards: Its polarisation reversed. It has doubts on spin and carriers that may spill into the film in r²SCAN+rVV10.", "r²SCAN+rVV10": 0.37, "PBEsol": 0.26, "LDA": 0.23, "RPBE": 0.29, "TASK": 0.53}, {"member": "PbTiO₃", "note": "Its cell has 15 Å², with an electrode strained by up to 1%. Polarised upwards: Its polarisation reversed. The film is reconstructed at both faces, which can move a barrier by several tenths of an eV. It has doubts on the k-mesh. ", "r²SCAN+rVV10": 0.67, "PBEsol": 0.52, "LDA": 0.49, "RPBE": 0.56, "TASK": 0.86}], "agreement": {"margin": 0.05, "all methods": {"on_each_member's_sign": {"agree": 2, "disagree": 0}, "on_each_pair's_order": {"agree": 1, "disagree": 0}}, "PBEsol against r²SCAN+rVV10": {"on_each_member's_sign": {"agree": 2, "disagree": 0}, "on_each_pair's_order": {"agree": 1, "disagree": 0}, "mean_difference": -0.13, "mean_absolute_difference_as_percent_of_the_mean_size": 25.0, "mean_absolute_difference_in_changes_between_members_as_percent_of_their_mean_size": 13.3}, "LDA against r²SCAN+rVV10": {"on_each_member's_sign": {"agree": 2, "disagree": 0}, "on_each_pair's_order": {"agree": 1, "disagree": 0}, "mean_difference": -0.16, "mean_absolute_difference_as_percent_of_the_mean_size": 30.8, "mean_absolute_difference_in_changes_between_members_as_percent_of_their_mean_size": 13.3}, "RPBE against r²SCAN+rVV10": {"on_each_member's_sign": {"agree": 2, "disagree": 0}, "on_each_pair's_order": {"agree": 1, "disagree": 0}, "mean_difference": -0.095, "mean_absolute_difference_as_percent_of_the_mean_size": 18.3, "mean_absolute_difference_in_changes_between_members_as_percent_of_their_mean_size": 10.0}, "TASK against r²SCAN+rVV10": {"on_each_member's_sign": {"agree": 2, "disagree": 0}, "on_each_pair's_order": {"agree": 1, "disagree": 0}, "mean_difference": 0.175, "mean_absolute_difference_as_percent_of_the_mean_size": 33.7, "mean_absolute_difference_in_changes_between_members_as_percent_of_their_mean_size": 10.0}}}, {"quantity": "the upward polarisation in the film's middle, as a share of the bulk's at the same strain, after relaxing from the upward state", "methods_and_checks": ["Each is a shorted, periodic stack at 0 K, relaxed in r²SCAN+rVV10 in VASP from one domain, with interfaces that the learned potential PET-MAD proposed. The other methods are single points on that structure. The electrodes are strained onto the film, by amounts and in cells that can differ between members. An alloy is one ordered arrangement. A stack with an electrode of pure Fe, Co or Ni has collinear spin, and any other has no spin, even if it's magnetic. The barriers' changes on switching also miss our mark. Eight are a mean of 0.7 eV (130%) from measured ones, which is worse than guessing no change. SrRuO₃'s screening length on BaTiO₃ is 2.1 and 3.4 times two measured ones. An electrode twice as thick moved two stacks' changes by 0.05 eV (14 and 10%). Faces of nearly the same energy can have very different barriers, and the search can miss a lower one. Between HfO₂, Hf₀.₅Zr₀.₅O₂ and ZrO₂ on one electrode, beyond the usual shift between those films, 30% of the barriers differed by over 0.25 eV (14% of their mean), and the worst by 2.5 eV, which can reverse the change on switching. So such a difference may come from the face that was found, and not from the film or electrode."], "members": [{"member": "BaTiO₃", "note": "Its cell has 16 Å², with an electrode strained by up to 1%. Polarised upwards: Its polarisation reversed. It has doubts on spin and carriers that may spill into the film in r²SCAN+rVV10.", "r²SCAN+rVV10": -0.93}, {"member": "PbTiO₃", "note": "Its cell has 15 Å², with an electrode strained by up to 1%. Polarised upwards: Its polarisation reversed. The film is reconstructed at both faces, which can move a barrier by several tenths of an eV. It has doubts on the k-mesh. ", "r²SCAN+rVV10": -0.8}]}, {"quantity": "the downward polarisation in the film's middle, as a share of the bulk's at the same strain, after relaxing from the downward state", "methods_and_checks": ["Each is a shorted, periodic stack at 0 K, relaxed in r²SCAN+rVV10 in VASP from one domain, with interfaces that the learned potential PET-MAD proposed. The other methods are single points on that structure. The electrodes are strained onto the film, by amounts and in cells that can differ between members. An alloy is one ordered arrangement. A stack with an electrode of pure Fe, Co or Ni has collinear spin, and any other has no spin, even if it's magnetic. The barriers' changes on switching also miss our mark. Eight are a mean of 0.7 eV (130%) from measured ones, which is worse than guessing no change. SrRuO₃'s screening length on BaTiO₃ is 2.1 and 3.4 times two measured ones. An electrode twice as thick moved two stacks' changes by 0.05 eV (14 and 10%). Faces of nearly the same energy can have very different barriers, and the search can miss a lower one. Between HfO₂, Hf₀.₅Zr₀.₅O₂ and ZrO₂ on one electrode, beyond the usual shift between those films, 30% of the barriers differed by over 0.25 eV (14% of their mean), and the worst by 2.5 eV, which can reverse the change on switching. So such a difference may come from the face that was found, and not from the film or electrode."], "members": [{"member": "BaTiO₃", "note": "Its cell has 16 Å², with an electrode strained by up to 1%. Polarised upwards: Its polarisation reversed. It has doubts on spin and carriers that may spill into the film in r²SCAN+rVV10.", "r²SCAN+rVV10": 0.95}, {"member": "PbTiO₃", "note": "Its cell has 15 Å², with an electrode strained by up to 1%. Polarised upwards: Its polarisation reversed. The film is reconstructed at both faces, which can move a barrier by several tenths of an eV. It has doubts on the k-mesh. ", "r²SCAN+rVV10": 0.8}]}]}